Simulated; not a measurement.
{"material": "amorphous Fe₇₄Zr₁₃Si₇Co₆", "nominal_atomic_percent": {"Co": 6.0, "Fe": 74.0, "Si": 7.0, "Zr": 13.0}, "how_its_cells_were_made": "The learned potential PET-OMat-S 1.0 cooled 4 melts of about 100 atoms (starting temperature 1700 to 2000 K) at 19 to 22 K/ps, with its pressure corrected to DFT's, to 45% of their starting temperature, and then to 300 K in a few ps. VASP, in r²SCAN at one k-point, with collinear spin from a ferromagnetic start, then relaxed each glass's atoms and volume at 0 K. So fast a quench leaves more disorder than a real glass has, and the composition may really crystallise or unmix.", "cell": "Number 4 of 4. One cell's values scatter about the glass's.", "atoms_in_the_cell": {"Co": 6, "Fe": 74, "Si": 7, "Zr": 13}, "structure": {"method": "A learned potential's quench, relaxed in r²SCAN by VASP.", "cubic_cell_side_angstrom": 10.984, "positions_angstrom": {"Co": [[9.59, 8.96, 3.15], [1.93, 6.67, 5.89], [5.12, 4.51, 6.81], [4.39, 9.39, 7.65], [4.69, 1.47, 3.19], [7.02, 8.12, 3.78]], "Fe": [[7.0, 4.43, 8.37], [2.44, 6.32, 9.97], [1.38, 3.86, 5.41], [3.59, 5.13, 5.16], [9.21, 4.8, 9.05], [8.43, 2.76, 4.13], [6.94, 5.81, 6.3], [7.0, 2.86, 6.31], [2.99, 1.93, 1.46], [10.28, 10.15, 5.19], [3.27, 3.16, 7.25], [9.71, 8.09, 0.66], [4.12, 5.65, 2.69], [5.47, 2.45, 8.19], [8.43, 4.34, 2.19], [6.62, 8.21, 6.5], [5.23, 8.04, 2.12], [0.38, 10.91, 3.22], [2.57, 4.51, 0.78], [8.02, 7.02, 9.09], [8.65, 9.29, 7.1], [9.17, 5.83, 0.34], [7.04, 2.25, 2.15], [8.68, 1.01, 5.86], [4.9, 3.65, 1.31], [2.98, 5.54, 7.66], [8.72, 0.39, 3.25], [1.95, 10.33, 7.85], [5.24, 1.08, 0.86], [9.92, 2.02, 2.0], [2.64, 7.98, 8.24], [7.88, 0.75, 0.55], [0.31, 4.87, 10.25], [0.65, 8.16, 4.35], [3.3, 3.37, 3.46], [1.12, 2.69, 2.82], [7.73, 9.96, 4.86], [6.4, 2.81, 10.55], [10.51, 7.0, 9.5], [0.9, 2.71, 0.22], [7.85, 9.39, 1.64], [6.25, 10.7, 2.61], [3.85, 2.19, 10.11], [4.18, 7.4, 6.27], [6.28, 9.04, 9.02], [5.51, 6.64, 4.47], [10.74, 5.95, 5.34], [6.39, 5.71, 2.09], [10.84, 4.42, 1.53], [9.09, 7.79, 5.11], [9.13, 6.35, 7.13], [3.64, 10.7, 10.09], [1.19, 2.22, 7.18], [10.78, 2.89, 8.99], [5.89, 0.48, 9.59], [4.51, 4.38, 9.54], [8.31, 5.55, 4.34], [2.83, 7.38, 1.3], [9.13, 3.27, 0.01], [3.78, 0.74, 7.65], [6.86, 5.14, 10.7], [4.63, 6.08, 0.34], [1.16, 0.45, 1.01], [1.66, 1.19, 9.5], [10.22, 6.49, 2.88], [10.23, 1.0, 10.45], [0.57, 5.3, 7.76], [10.69, 1.76, 4.7], [3.25, 7.73, 3.87], [2.37, 9.23, 5.76], [4.71, 2.11, 5.69], [0.85, 8.7, 2.04], [6.79, 7.57, 0.13], [4.13, 8.35, 10.5]], "Si": [[6.62, 1.18, 4.49], [2.11, 3.76, 9.26], [10.35, 4.07, 3.8], [10.01, 10.4, 1.25], [5.89, 9.81, 0.33], [8.18, 7.1, 2.17], [0.62, 6.64, 0.75]], "Zr": [[6.48, 0.05, 7.06], [1.6, 5.64, 3.26], [8.66, 9.71, 9.81], [0.13, 8.19, 7.13], [8.17, 1.9, 8.79], [10.55, 0.34, 7.68], [5.31, 6.67, 8.65], [3.35, 10.09, 1.94], [1.11, 9.24, 10.38], [5.94, 3.93, 4.05], [4.89, 9.79, 4.8], [9.62, 3.66, 6.49], [2.3, 0.98, 4.94]]}}, "density": {"method": "The volume that VASP's r²SCAN gave after the learned potential's quench.", "known_error": "Against 31 measured amorphous metals it was 3% high on average, and its root-mean-square error in a change was 9%.", "g_per_cm3": 7.35}}